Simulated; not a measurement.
{"formula": "Hf2PdAl3", "space_group": "P6_3/mmc", "property": "plasma frequency and Fermi velocity", "method": {"name": "r²SCAN", "program": "The DFT code and BoltzTraP2 26.3.1", "known_error": "In our tests on 28 metals, its plasma frequencies missed the measured ones by 13% in the median and were mostly too high, most of all in the magnets Fe and FeSn, at 1.7 and 2.6 times the measured."}, "notes": ["BoltzTraP2 interpolated the bands from 1368 irreducible k-points. The sums over the Fermi surface are at 300 K, without spin–orbit coupling. The plasma frequency is Drude's, unscreened. All electrons are taken to have one mean free path λ, which isn't calculated. Correlations that make electrons heavier are left out.", "These are the figures of the magnetic order that is given, and can change much with that order."], "caution": "The crystal's structure or ground state is in some doubt; see the notes after the results.", "values": {"plasma_frequency_eV": 3.53, "rms_fermi_velocity_1e5_m_per_s": 3.69, "resistivity_times_mean_free_path_1e-16_ohm_m2": 15.8, "lowest_plasma_frequency_eV": 2.98, "highest_plasma_frequency_eV": 4.43, "resistivity_times_mean_free_path_along_best_axis_1e-16_ohm_m2": 10.3, "resistivity_times_mean_free_path_along_worst_axis_1e-16_ohm_m2": 21.6, "spin_polarisation_of_current_percent": -24}, "structure": {"cell": {"a": 5.304, "c": 8.315}, "sites": [["Hf", "4f", "1/3", "2/3", 0.0672], ["Pd", "2a", 0, 0, 0], ["Al", "6h", 0.8304, 0.6608, 0.25]], "relaxed_in": "r²SCAN", "starting_structure": "a calculated one from the Materials Project"}, "ground_state": {"method": "r²SCAN", "program": "dft", "energy_above_hull_meV_per_atom": 0, "magnetic_order": "ferromagnetic", "kind_of_order_is_decided_in_this_method": false}, "notes_on_the_results": {"notes": ["The plasma frequency is 2.98 eV in the ab plane and 4.43 along c, with a root mean square of 3.53.", "The resistivity times λ is 21.6 × 10⁻¹⁶ Ω m² in the ab plane and 10.3 along c, with a harmonic mean of 15.8.", "The mean plasma frequency is 2.18 eV for the majority spin and 2.78 eV for the minority spin, which add in squares. In these sums the two spins have 0.27 and 0.33 states per eV and atom, with root-mean-square velocities of 3.40 and 3.91 × 10⁵ m/s. With one relaxation time, the current's spin polarisation is 24%, in favour of the minority spin.", "The remaining notes are on the crystal's structure and ground state.", "The magnetic order is undecided, since the lowest states are too close to rank with confidence. DFT often gives a metal weak moments that the real one lacks, so this one's may not be real."]}, "run_times": {"this_property": ["r²SCAN single point with band energies, 10 runs (12 atoms, 600 k-points, spin-polarised): from 15 s (bands at 48 k-points) to 49 s (bands at 320 k-points) on 16 vCPUs (AMD EPYC), summing to 6.0 min.", "BoltzTraP2, band interpolation and Boltzmann transport, 5 runs (12 atoms, 13 bands): from 4 s (48 irreducible k-points) to 21 s (1,368 irreducible k-points) on 4 vCPUs (AMD EPYC), summing to 42 s.", "Together these used 99 vCPU-minutes."]}}